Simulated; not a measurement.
{"formula": "TiSnO3", "space_group": "R-3", "property": "point defect", "of": {"defect": "Sn on Ti's site"}, "method": {"name": "HSE06 supercell at one k-point, with the atoms held where r²SCAN+rVV10 left them after a search in PBEsol, and corrected for its size", "program": "VASP 6.6.1, with our DFT code for the band gap and the permittivities, and pydefect 0.10.1 for the correction"}, "notes": ["Charges from +2 to −2 were calculated, in a supercell of 60 atoms whose images lie 10.1 Å apart. There, at one mean-value k-point, away from Γ, VASP relaxed 17 defect structures with PBEsol, and then, with r²SCAN+rVV10, the best at each charge that the defect held. A relaxation stops, often at its first step in the second functional, once it is predicted to gain under 4 meV more in the first or 8 meV in the second, and that gain is counted. One that runs out of steps may have up to 50 meV left. The size correction (after Kumagai and Oba) uses a static permittivity of 10 to 30 by axis.", "VASP then ran HSE06 on one of the defect's structures and on the perfect cell, with the atoms held. Those are the states that were stable in r²SCAN or might become so, and the hybrid hasn't tested any other charge. The valence-band top is the perfect cell's highest level, moved by r²SCAN's step from its k-point to the true top, and the gap of 1.9 eV is HSE06's by our DFT code. These values leave out spin–orbit coupling, which hardly changes the ground state's gap.", "An electron that might trap itself beside it wasn't sought. Only the nearest neighbours are listed, so longer bonds may be left out.", "The remaining notes are on the crystal's structure and ground state.", "The gap in r²SCAN+rVV10 is typically 20 to 30% too narrow, by our tests."], "structure": {"cell": {"a": 5.061, "c": 20.541}, "sites": [["Ti", "6c", 0, 0, 0.1701], ["Sn", "6c", 0, 0, 0.393], ["O", "18f", 0.0012, 0.3554, 0.5519]], "relaxed_in": "r²SCAN+rVV10", "starting_structure": "a calculated one from the Materials Project"}, "values": {"host_band_gap_eV": 1.89, "stable_charges": [0], "transition_levels": []}, "ground_state": {"method": "r²SCAN+rVV10", "program": "our DFT code", "energy_above_hull_meV_per_atom": 27, "magnetic_order": "none"}, "notes_on_the_results": {"notes": ["The defect is neutral at every Fermi level, with no level found in the gap. No positive state was found to be stable in the gap. No negative state was found to be stable in the gap.", "Counting from the valence-band top, the study from r²SCAN+rVV10's energies, in the same gap, has no level in the gap.", "At a charge of 0, it has 6 O at 2.04 Å, where Ti had 6 O at 1.92 to 1.99 Å."], "on_the_method": {"known_error": "This sort of defect wasn't checked systematically, but donors' levels deeper than 0.1 eV were 0.3 eV from measured ones on average, and anion vacancies' 0.5 eV."}}, "run_times": {"this_property": ["Our DFT code, r²SCAN single point, 2 runs (10 atoms): 6 s (81 k-points) and 10 s (256 k-points) on 4 vCPUs (AMD EPYC).", "Our DFT code, r²SCAN single point with band energies, 3 runs (10 atoms, 81 k-points): from 8 s (bands at 33 k-points) to 10 s (bands at 69 k-points) on 4 vCPUs (AMD EPYC), summing to 26 s.", "Our DFT code, HSE06 single point with band energies (10 atoms, 108 k-points, bands at 2 k-points): 52 s on 16 vCPUs (Intel Xeon).", "Our DFT code, r²SCAN single point with band energies (10 atoms, 196 k-points, bands at 4 k-points): 5 s on 4 vCPUs (AMD EPYC 9R45).", "Our DFT code, r²SCAN DFPT Γ-point phonons, permittivity and Born charges with their ground state (10 atoms, 108 k-points, further k-points of its own for the field's response): 67 s on 4 vCPUs (Intel Xeon 6975P-C).", "pydefect, finite-size charge corrections, 14 runs: 2 to 4 s each on 4 vCPUs, summing to 33 s.", "Its runs, timed or not, include those on the perfect crystal, and the semilocal search for the defect's structures."]}}